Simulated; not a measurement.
{"formula": "Na2Ta4O11", "space_group": "R-3c", "property": "electronic permittivity and Born charges", "method": {"name": "HSE06 perturbation theory, with the ions held, on the structure from r²SCAN", "program": "dft", "known_error": "In our tests of HSE06 on 19 crystals without moments, the electronic permittivity was typically 2% from the measured one, and at worst 35% too low."}, "notes": ["The indices and the reflectance, at normal incidence, hold well below the gap and above the vibrations, and the polarisability is by Clausius and Mossotti's relation. A single permittivity is a mean over directions, and the single index and the reflectance follow from the mean electronic permittivity. The principal indices are listed lowest first, and the birefringence is their spread.", "Tensors have x along a and y in the plane of a and b, and a Born tensor is that of the atom at its site's listed position, with a row for each direction of the field. An element's sites are numbered in the structure's order.", "The structure's stability wasn't tested in HSE06.", "The values leave out spin–orbit coupling.", "The remaining notes are on the crystal's structure and ground state.", "In a wide-gap oxide of Ti, V, Nb, Ta, Mo or W, the gap in r²SCAN is typically 0 to 15% below the measured edge of absorption, by our tests.", "With spin–orbit coupling a gap in r²SCAN is usually too narrow, so it needn't be nearer the real one than the gap without."], "caution": "The crystal's structure or ground state is in some doubt; see the notes after the results.", "structure": {"cell": {"a": 6.212, "c": 36.685}, "sites": [["Na", "12c", 0, 0, 0.1655], ["Ta", "6b", 0, 0, 0], ["Ta", "18e", 0.3633, 0, 0.25], ["O", "12c", 0, 0, 0.0939], ["O", "18e", 0.752, 0, 0.25], ["O", "36f", 0.0319, 0.2775, 0.5307]], "relaxed_in": "r²SCAN", "starting_structure": "a measured one from the Crystallography Open Database"}, "values": {"electronic_permittivity": 4.41, "refractive_index": 2.1, "principal_refractive_indices": [2.08, 2.08, 2.138], "birefringence": 0.057, "reflectance_below_the_gap": 0.126, "electronic_polarisability_Å3_per_formula_unit": 25.9, "electronic_permittivity_tensor": [[4.33, 0, 0], [0, 4.33, 0], [0, 0, 4.57]], "born_charges_e": [{"site": "Na", "mean": 1.18, "tensor": [[1.15, 0, 0], [0, 1.15, 0], [0, 0, 1.26]]}, {"site": "Ta1", "mean": 7.54, "tensor": [[6.4, 0.1, 0], [-0.1, 6.4, 0], [0, 0, 9.83]]}, {"site": "Ta2", "mean": 7.0, "tensor": [[6.45, 0, 0], [0, 7.68, 1.74], [0, 0.61, 6.86]]}, {"site": "O1", "mean": -2.68, "tensor": [[-3.38, -0.12, 0], [0.12, -3.38, 0], [0, 0, -1.27]]}, {"site": "O2", "mean": -2.82, "tensor": [[-2.23, 0, 0], [0, -5.14, 0.08], [0, -0.15, -1.08]]}, {"site": "O3", "mean": -2.85, "tensor": [[-1.48, 0.51, 0.69], [0.51, -2.55, -1.58], [0.77, -1.57, -4.52]]}]}, "ground_state": {"method": "r²SCAN", "program": "dft", "energy_above_hull_meV_per_atom": 0, "magnetic_order": "none"}, "notes_on_the_results": {"notes": ["The remaining notes are on the crystal's structure and ground state.", "The ground state's band edges weren't searched for again with spin–orbit coupling, so its gap with that may be too wide."]}, "run_times": {"this_property": ["HSE06 single point (34 atoms, 16 k-points): 26 s on 16 vCPUs (AMD EPYC).", "HSE06 DFPT permittivity and Born charges with their ground state (34 atoms, 16 k-points, further k-points of its own for the field's response): 77 s on 32 vCPUs (AMD EPYC).", "Together these used 48 vCPU-minutes."]}}